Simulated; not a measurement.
{"formula": "Zr2GeSi", "space_group": "P2_1/m", "property": "orbital make-up of the electronic states", "method": {"name": "r²SCAN, with Löwdin's projections of the states", "program": "our DFT code", "known_error": "In our tests on 61 crystals, our DFT code and VASP agreed within 0.05 eV on a centre and 1 point on a share nine times in ten, but another choice of orbitals often changes a share by 10 to 60% of itself, and typically moves a centre by 0.1 eV, or by 0.3 for an early metal's d and 0.7 for a metal's p."}, "notes": ["Our DFT code projects the states on free atoms' orbitals, made orthogonal by Löwdin's method, and our own script averages over energy, so counts and shares are approximate.", "A shell's centre is the mean energy of the middle 80% of its filled states, over all its element's atoms, and its marks are the means around their 10% and 90% points. Its count includes its share of the bonds, so a formally empty shell has one too.", "Energies are from the Fermi level, and states are counted down to −17 eV. A shell may have gaps between its marks, so its centre is a mean and needn't be a level. Weight in a distant band can pull a mark far out, and the centre too.", "Densities of states are of both spins, and are converged to about 5%, except beside narrow peaks and in dips. Those at the Fermi level are averaged over about 0.1 eV, so beside a steep edge they take in its tail.", "The rest of the states lies in shells that aren't named, such as most elements' outer s, or in no orbital, as between the atoms. Most metals' empty p shells aren't projected on, so their neighbours' counts and shares take in part of that weight."], "structure": {"cell": {"a": 5.359, "b": 3.845, "c": 7.075, "beta": 90.24}, "sites": [["Zr", "2e", 0.1247, 0.25, 0.1688], ["Zr", "2e", 0.369, 0.25, 0.6842], ["Ge", "2e", 0.8464, 0.25, 0.5484], ["Si", "2e", 0.6353, 0.25, 0.042]], "relaxed_in": "r²SCAN", "starting_structure": "a calculated one from the Open Quantum Materials Database"}, "values": {"filled_shells": {"Zr 4d": {"electrons_per_atom": 3.2, "centre_eV": -2.34, "lower_mark_eV": -6.5, "upper_mark_eV": -0.6}, "Ge 4s": {"electrons_per_atom": 1.3, "centre_eV": -9.47, "lower_mark_eV": -11.6, "upper_mark_eV": -6.0}, "Ge 4p": {"electrons_per_atom": 2.9, "centre_eV": -3.55, "lower_mark_eV": -7.0, "upper_mark_eV": -1.6}, "Si 3p": {"electrons_per_atom": 2.9, "centre_eV": -3.73, "lower_mark_eV": -7.3, "upper_mark_eV": -1.7}}, "states_at_the_fermi_level_per_eV_per_atom": 0.2, "mean_states_per_eV_per_atom_in_ranges_from_the_fermi_level": {"−1.5 to 0 eV": 0.46, "−0.3 to 0 eV": 0.26, "0 to 0.3 eV": 0.24, "0 to 1.5 eV": 0.47}, "shares_at_the_fermi_level_percent": {"Zr 4d": 79, "Ge 4p": 7, "Si 3p": 7, "Ge 4s": 1, "the rest": 6}, "states_at_the_fermi_level_per_eV_per_atom_of_its_element": {"Zr 4d": 0.32, "Ge 4s": 0.006, "Ge 4p": 0.058, "Si 3p": 0.057}}, "ground_state": {"method": "r²SCAN", "program": "our DFT code", "energy_above_hull_meV_per_atom": 0, "magnetic_order": "none"}, "notes_on_the_results": {"notes": ["Within 1.5 eV of the Fermi level the density of states, per eV and atom and averaged over about 0.1 eV, is highest (0.73) at the lower end of that range. Within 1.5 eV of the Fermi level it is lowest (0.17) at −0.05 eV."]}, "run_times": {"this_property": ["Our DFT code, r²SCAN single point with density of states (8 atoms, 315 k-points, 2,040-point k-mesh for the density of states): 26 s on 16 vCPUs (AMD EPYC)."]}}